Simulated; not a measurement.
{"material": "amorphous Ti₃₈Hf₃₁Si₂₅Ta₆ oxide", "family": "amorphous high-κ oxides", "design": {"base": "Ti", "second": "Hf", "second_percent": 31, "third": "Ta", "third_percent": 6, "fourth": "Si", "fourth_percent": 25, "nitrogen": 0}, "nominal_atomic_percent": {"Hf": 10.23, "O": 67.0, "Si": 8.25, "Ta": 1.98, "Ti": 12.54}, "method": "The learned potential PET-MAD-S 1.6 cooled 6 melts of about 98 atoms (starting temperature 4000 to 4500 K) at 88 to 98 K/ps, with its pressure corrected to DFT's, to 45% of their starting temperature, and then to 300 K in a few ps. r²SCAN+rVV10 then relaxed each glass's atoms and volume at 0 K. Springs kept the hot anions from pairing. So fast a quench leaves more disorder than a real glass has, and the composition may really crystallise or unmix. VASP then calculated the cells in r²SCAN+rVV10 at one k-point, without spin. A cell counts as relaxed if no force is over 0.15 eV/Å. A learned potential proposes how the ions follow a strain or a field, and directions in which it slides are pinned. That can leave one cell's modulus a fifth too high. The moduli are Voigt's averages, an upper bound. Neighbours are counted within 1.32 times the cation's usual distance to its three nearest anions, and their means are over the cations. The mean bond length averages each kind of bond's median. The formation energy is from the elements' crystals and molecules, whose runs had their own cutoff and k-meshes, with no correction. The electrons' responses are plain r²SCAN's. The spectrum is of independent electrons on a finer mesh, with the empty bands raised by HSE06's shift. Tauc's line is fitted where α is 30,000 to 200,000 per cm, and no gap is given where it ends well below the cells' lowest transitions. The index is at 633 nm, from ε∞ in a finite field, with that spectrum's dispersion.", "check_against_measurements": {"summary": "Against measurements on dense films and bulk glasses of oxides and oxynitrides, this method's mean error, and its root-mean-square error in a change, were: density 1% low and 5% (45 cases); Young's modulus 18% low and 21% (29 cases); index 1% high and 3% (34 cases); dielectric constant κ 3% low and 37% (76 cases); Tauc gap 13% low and 23% (31 cases, and 1 with no value). Over amorphous materials of all sorts, they were 1% high and 2% for 50 bond lengths, and 1% high and 13% for 53 coordination numbers. No formation energy or thermal conductivity was compared.", "properties": {"density": {"bar": "met", "least_change_taken_as_resolved": "12%"}, "Young's modulus": {"bar": "missed, with an error in a change of 21% (23% among films), against a bar of 11% and 64% for predicting no change", "least_change_taken_as_resolved": "26%"}, "refractive index": {"bar": "missed, with an error in a change of 4.1% among films, against a bar of 3.5% and 19% for predicting no change", "least_change_taken_as_resolved": "7%"}, "dielectric constant κ": {"bar": "missed, with an error in a change of 37% (45% among films), against a bar of 15% and 90% for predicting no change", "least_change_taken_as_resolved": "57%"}, "Tauc gap": {"bar": "missed, with an error in a change of 23%, against a bar of 9% and 39% for predicting no change", "least_change_taken_as_resolved": "26%"}, "mean bond length": {"bar": "missed, with an error in a change of 2.7% among films, against a bar of 2% and 22% for predicting no change", "least_change_taken_as_resolved": "4%"}, "mean coordination number": {"bar": "missed, with an error in a change of 13% (15% among films), against a bar of 10% and 69% for predicting no change", "least_change_taken_as_resolved": "17%"}}}, "density_g_per_cm3": {"mean": 5.48, "standard_error": 0.1, "cells": 5}, "youngs_modulus_gpa": {"mean": 106.436, "standard_error": 3.313, "cells": 5}, "refractive_index": {"mean": 2.061, "standard_error": 0.008, "cells": 3}, "static_dielectric_constant": {"mean": 16.859, "standard_error": 0.37, "cells": 3}, "tauc_gap_ev": {"mean": 4.232, "standard_error": 0.062, "cells": 3}, "mean_coordination": {"mean": 5.366, "standard_error": 0.047, "cells": 5}, "mean_bond_length_angstrom": {"mean": 1.935, "standard_error": 0.006, "cells": 5}, "formation_energy_ev_per_atom": {"mean": -3.299, "standard_error": 0.007, "cells": 5}, "reuss_lower_bound_on_youngs_modulus_gpa": 82.705, "neighbours": {"Hf": {"O": {"number": 6.44, "median_distance_angstrom": 2.101}}, "O": {"Hf": {"number": 0.985, "median_distance_angstrom": 2.101}, "Si": {"number": 0.492, "median_distance_angstrom": 1.629}, "Ta": {"number": 0.18, "median_distance_angstrom": 1.987}, "Ti": {"number": 0.985, "median_distance_angstrom": 1.913}}, "Si": {"O": {"number": 4.025, "median_distance_angstrom": 1.629}}, "Ta": {"O": {"number": 5.9, "median_distance_angstrom": 1.987}}, "Ti": {"O": {"number": 5.279, "median_distance_angstrom": 1.913}}}, "spectrum": {"note": "Near and below the gap it includes the defect states that so fast a quench leaves.", "photon_energy_ev": [3.2, 3.7, 4.2, 4.7, 5.2, 5.7, 6.2, 6.7, 7.2], "epsilon_2": [0.0, 0.0, 0.005, 0.385, 1.477, 2.806, 3.467, 3.576, 3.561]}, "notes_on_the_results": {"remarks": ["Cell 2 gave no relaxation. The relaxation stalled.", "HSE06's highest filled and lowest empty levels at Γ, which may be a defect's, lie 4.05, 4.26, 4.47 eV apart in the cells. It puts the six levels on each side of the gap 1.24 eV further apart, on average, than r²SCAN does.", "Tauc's line is fitted to the cells' mean r²SCAN spectrum of independent electrons, raised by that much, where α is 30,000 to 200,000 cm⁻¹. α first reaches 10,000 cm⁻¹ at 4.55 eV and 100,000 cm⁻¹ at 5.00 eV.", "The cells' own indices are 2.055, 2.078, 2.051, and those cells' mean density is 5.623 g/cm³."]}, "run_times": ["melt and quench on the learned potential PET-MAD-S 1.6 (with VASP's single points, to correct its pressure), 6 runs (97 to 100 atoms): 7,419 to 13,125 s each on 4 vCPUs (AMD EPYC).", "r²SCAN+rVV10 relaxation in VASP, 6 runs (97 to 100 atoms): 286 to 5,354 s each on 16 vCPUs (AMD EPYC, Intel Xeon).", "r²SCAN response to a field in VASP, 3 runs (97 atoms): 860 to 1,755 s each on 16 vCPUs (AMD EPYC, Intel Xeon).", "r²SCAN+rVV10 force constants in VASP, 3 runs (97 atoms): 619 to 777 s each on 16 vCPUs (AMD EPYC, Intel Xeon).", "r²SCAN+rVV10 elastic constants in VASP, 5 runs (97 to 100 atoms): 1,011 to 2,375 s each on 16 vCPUs (AMD EPYC, Intel Xeon).", "HSE06 levels in VASP, 3 runs (97 atoms): 132 to 289 s each on 16 vCPUs (AMD EPYC, Intel Xeon).", "r²SCAN optical spectrum in VASP, 3 runs (97 atoms): 558 to 768 s each on 16 vCPUs (AMD EPYC, Intel Xeon)."]}